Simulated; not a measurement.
{"formula": "Hf9V4S", "space_group": "P6_3/mmc", "property": "Bader charges", "method": {"name": "r²SCAN, with Bader's analysis of the density", "program": "our DFT code", "known_error": "In our tests on over 100 crystals, our DFT code's and VASP's mean charges of an element differed by 0.01 e in the median, and by about 0.3 e at most, in perchlorates, where our DFT code's match a calculation with all the electrons."}, "notes": ["Sites are numbered by element in the order of the structure's list, and are given only where an element's atoms differ by 0.05 e or more.", "A Bader charge is not an oxidation state: in a salt it's usually smaller, and in an alloy it also counts how the atoms share the space.", "Our own script averages the atoms' charges, and gives any maximum of the density on a bond between two like atoms of a non-metal or metalloid to those atoms.", "Electrons between the atoms, as in an electride, count as an atom's unless the density has a maximum there.", "The values leave out spin–orbit coupling."], "caution": "The crystal's structure or ground state is in some doubt; see the notes after the results.", "structure": {"cell": {"a": 8.543, "c": 8.408}, "sites": [["Hf", "6h", 0.5431, 0.0862, 0.25], ["Hf", "12k", 0.1958, 0.3916, 0.0498], ["V", "2a", 0, 0, 0], ["V", "6h", 0.8929, 0.7858, 0.25], ["S", "2c", "1/3", "2/3", 0.25]], "relaxed_in": "r²SCAN", "starting_structure": "a calculated one from the Materials Project"}, "values": {"mean_charges_e": {"Hf": 0.4, "V": -0.46, "S": -1.75}, "charges_of_unlike_sites_e": {"Hf1": 0.16, "Hf2": 0.52, "V1": -0.31, "V2": -0.51}, "mean_basin_volumes_Å3": {"Hf": 20.0, "V": 16.3, "S": 20.9}}, "ground_state": {"method": "r²SCAN", "program": "our DFT code", "energy_above_hull_meV_per_atom": 24, "magnetic_order": "ferrimagnetic", "kind_of_order_is_decided_in_this_method": false}, "notes_on_the_results": {"notes": ["The remaining notes are on the crystal's structure and ground state.", "The magnetic order is undecided, since the lowest states are too close to rank with confidence. DFT often gives a metal weak moments that the real one lacks, so this one's may not be real."]}, "run_times": {"this_property": ["Our DFT code, r²SCAN single point with Bader charges (28 atoms, 6×6×6 k-mesh, spin-polarised): 7.2 min on 16 vCPUs (AMD EPYC)."]}}